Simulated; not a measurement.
{"material": "amorphous Sc₀.₇Zr₀.₃O₁.₂N₀.₃ on GaN", "family": "amorphous insulators on GaN and silicon carbide", "design": {"channel": "GaN", "host": "Sc", "guest": "Zr", "share": 0.3, "nitrogen": 0.2}, "what": "one periodic stack of amorphous Sc₀.₇Zr₀.₃O₁.₂N₀.₃ and GaN(0001), with two interfaces", "formula": "Ga120Sc31Zr13H18N135O59", "method": "Quenched from the melt with the learned potential PET-MAD, and partly relaxed in r²SCAN with the channel's inner planes held. The barriers use this stack's line-up, HSE06 edges for the channel, and dielectric-dependent PBE0 edges for the vibrating glass. The channel is two mirrored halves, whose backs are capped with hydrogen and face each other across a gap.", "check_against_measurements": {"summary": "Barriers for holes were compared with 18 photoemission values from three groups, mostly of simple oxides on GaN. A change of insulator within one group's values was 0.63 eV off, against 1.03 eV for predicting no change, but among the metal oxides alone it was hardly better than predicting no change. Barriers for electrons failed the same check (1.6 eV off, no better than no change), and oxynitrides, the interface's own dipole and the other properties are unchecked.", "properties": {"barrier for holes": {"bar": "missed, with an error in a change of 0.63 eV, where 0.5 was allowed and predicting no change gives 1.03", "least_change_taken_as_resolved": "0.65 eV"}}, "failed": {"barrier for electrons": "an error in a change of 1.63 eV, against a bar of 0.50 and 1.60 for predicting no change"}}, "known_limit": "Against 12 measured cases on GaN and SiC, ten of this method's conduction edges were within about 0.8 eV, as often high as low. MgO's was about 3 eV too low, and that of an oxide of Al and Ti 1.5 eV too high. So a change in the barrier for electrons between insulators was no better than predicting none.", "caveats": ["By our own rule, a cell is partly crystallised if its cations' strongest Bragg peak is over half a perfect crystal's. Glassy ones have 0.15 to 0.4 of it, and some lie between.", "The hybrid's gaps of these glasses can miss those of real films by about 2 eV either way. Silica's is 9.9 eV against a measured 8.9 (Afanas'ev and Stesmans, 2000), and MgO's barriers on GaN are 2.3 eV for holes and 0.1 for electrons, against a measured 1.2 and 2.8 (Supardan and colleagues, 2019)."], "quench_ps": 13.8, "partly_crystallised": false, "strongest_bragg_peak_of_the_cations": 0.382, "barriers_ev": {"electrons": 1.278, "holes": -0.071}, "r2scan_gap_at_one_k_point_ev": 2.045, "largest_force_left_ev_angstrom": 0.059, "structure_from_learned_potential": {"lattice_angstrom": [[9.567, 5.524, 0.0], [-9.567, 5.524, 0.0], [0.0, 0.0, 44.475]], "sites_fractional": [["Ga", 0.0029, 0.4997, 0.6319], ["Ga", 0.1701, 0.8337, 0.6322], ["Ga", 0.0042, 0.0012, 0.6301], ["Ga", 0.1685, 0.334, 0.6305], ["Ga", 0.3358, 0.6669, 0.6307], ["Ga", 0.3343, 0.1635, 0.6292], ["Ga", 0.5049, 0.4995, 0.6281], ["Ga", 0.6694, 0.8336, 0.6293], ["Ga", 0.5001, 0.9973, 0.6297], ["Ga", 0.6707, 0.333, 0.6321], ["Ga", 0.8365, 0.6659, 0.6307], ["Ga", 0.8367, 0.1689, 0.6296], ["N", 0.1683, 0.6658, 0.6171], ["N", 0.3343, 0.9978, 0.6159], ["N", 0.1688, 0.1676, 0.6158], ["N", 0.3368, 0.5005, 0.6163], ["N", 0.5011, 0.8312, 0.6155], ["N", 0.5037, 0.3311, 0.6166], ["N", 0.6711, 0.6664, 0.6157], ["N", 0.8376, 0.0024, 0.6161], ["N", 0.6682, 0.1665, 0.6168], ["N", 0.8367, 0.4995, 0.617], ["N", 0.0028, 0.8332, 0.6169], ["N", 0.0025, 0.3351, 0.6164], ["Ga", 0.1667, 0.6666, 0.5729], ["Ga", 0.3331, 0.9992, 0.5722], ["Ga", 0.1667, 0.1669, 0.5721], ["Ga", 0.3335, 0.5004, 0.5722], ["Ga", 0.4999, 0.8329, 0.572], ["Ga", 0.5008, 0.3327, 0.5722], ["Ga", 0.6678, 0.6669, 0.5719], ["Ga", 0.8343, 0.0007, 0.5722], ["Ga", 0.6668, 0.167, 0.5725], ["Ga", 0.834, 0.4999, 0.5728], ["Ga", 0.0006, 0.8333, 0.5727], ["Ga", 0.0005, 0.3342, 0.5724], ["N", 0.0, 0.5, 0.5581], ["N", 0.1667, 0.8333, 0.5581], ["N", 0.0, 0.0, 0.5581], ["N", 0.1667, 0.3333, 0.5581], ["N", 0.3333, 0.6667, 0.5581], ["N", 0.3333, 0.1667, 0.5581], ["N", 0.5, 0.5, 0.5581], ["N", 0.6667, 0.8333, 0.5581], ["N", 0.5, 0.0, 0.5581], ["N", 0.6667, 0.3333, 0.5581], ["N", 0.8333, 0.6667, 0.5581], ["N", 0.8333, 0.1667, 0.5581], ["Ga", 0.0, 0.5, 0.5141], ["Ga", 0.1667, 0.8333, 0.5141], ["Ga", 0.0, 0.0, 0.5141], ["Ga", 0.1667, 0.3333, 0.5141], ["Ga", 0.3333, 0.6667, 0.5141], ["Ga", 0.3333, 0.1667, 0.5141], ["Ga", 0.5, 0.5, 0.5141], ["Ga", 0.6667, 0.8333, 0.5141], ["Ga", 0.5, 0.0, 0.5141], ["Ga", 0.6667, 0.3333, 0.5141], ["Ga", 0.8333, 0.6667, 0.5141], ["Ga", 0.8333, 0.1667, 0.5141], ["N", 0.1667, 0.6667, 0.4997], ["N", 0.3333, 1.0, 0.4997], ["N", 0.1667, 0.1667, 0.4997], ["N", 0.3333, 0.5, 0.4997], ["N", 0.5, 0.8333, 0.4997], ["N", 0.5, 0.3333, 0.4997], ["N", 0.6667, 0.6667, 0.4997], ["N", 0.8333, 1.0, 0.4997], ["N", 0.6667, 0.1667, 0.4997], ["N", 0.8333, 0.5, 0.4997], ["N", 0.0, 0.8333, 0.4997], ["N", 1.0, 0.3333, 0.4997], ["Ga", 0.1667, 0.6667, 0.4557], ["Ga", 0.3333, 1.0, 0.4557], ["Ga", 0.1667, 0.1667, 0.4557], ["Ga", 0.3333, 0.5, 0.4557], ["Ga", 0.5, 0.8333, 0.4557], ["Ga", 0.5, 0.3333, 0.4557], ["Ga", 0.6667, 0.6667, 0.4557], ["Ga", 0.8333, 1.0, 0.4557], ["Ga", 0.6667, 0.1667, 0.4557], ["Ga", 0.8333, 0.5, 0.4557], ["Ga", 0.0, 0.8333, 0.4557], ["Ga", 1.0, 0.3333, 0.4557], ["N", 0.0, 0.5, 0.4413], ["N", 0.1667, 0.8333, 0.4413], ["N", 0.0, 0.0, 0.4413], ["N", 0.1667, 0.3333, 0.4413], ["N", 0.3333, 0.6667, 0.4413], ["N", 0.3333, 0.1667, 0.4413], ["N", 0.5, 0.5, 0.4413], ["N", 0.6667, 0.8333, 0.4413], ["N", 0.5, 0.0, 0.4413], ["N", 0.6667, 0.3333, 0.4413], ["N", 0.8333, 0.6667, 0.4413], ["N", 0.8333, 0.1667, 0.4413], ["Ga", 0.0, 0.5, 0.3973], ["Ga", 0.1667, 0.8333, 0.3973], ["Ga", 0.0, 0.0, 0.3973], ["Ga", 0.1667, 0.3333, 0.3973], ["Ga", 0.3333, 0.6667, 0.3973], ["Ga", 0.3333, 0.1667, 0.3973], ["Ga", 0.5, 0.5, 0.3973], ["Ga", 0.6667, 0.8333, 0.3973], ["Ga", 0.5, 0.0, 0.3973], ["Ga", 0.6667, 0.3333, 0.3973], ["Ga", 0.8333, 0.6667, 0.3973], ["Ga", 0.8333, 0.1667, 0.3973], ["N", 0.1667, 0.6667, 0.3829], ["N", 0.3333, 1.0, 0.3829], ["N", 0.1667, 0.1667, 0.3829], ["N", 0.3333, 0.5, 0.3829], ["N", 0.5, 0.8333, 0.3829], ["N", 0.5, 0.3333, 0.3829], ["N", 0.6667, 0.6667, 0.3829], ["N", 0.8333, 1.0, 0.3829], ["N", 0.6667, 0.1667, 0.3829], ["N", 0.8333, 0.5, 0.3829], ["N", 0.0, 0.8333, 0.3829], ["N", 1.0, 0.3333, 0.3829], ["H", 0.3333, 1.0, 0.36], ["H", 0.1667, 0.1667, 0.36], ["H", 0.3333, 0.5, 0.36], ["H", 0.5, 0.8333, 0.36], ["H", 0.6667, 0.6667, 0.36], ["H", 0.6667, 0.1667, 0.36], ["H", 0.8333, 0.5, 0.36], ["H", 0.0, 0.8333, 0.36], ["H", 1.0, 0.3333, 0.36], ["Ga", 0.9992, 0.5002, 0.9978], ["Ga", 0.162, 0.8367, 0.0025], ["Ga", 0.9926, 0.0036, 0.9995], ["Ga", 0.1652, 0.3347, 0.0008], ["Ga", 0.3311, 0.6691, 0.002], ["Ga", 0.3333, 0.1692, 0.0021], ["Ga", 0.4991, 0.5057, 0.9984], ["Ga", 0.6658, 0.8369, 0.0006], ["Ga", 0.4953, 0.9995, 0.0012], ["Ga", 0.6672, 0.3397, 0.9997], ["Ga", 0.8337, 0.6709, 0.0005], ["Ga", 0.8277, 0.1721, 0.9998], ["N", 0.1618, 0.6675, 0.0143], ["N", 0.3304, 0.0015, 0.0156], ["N", 0.1632, 0.1663, 0.014], ["N", 0.3325, 0.502, 0.0146], ["N", 0.4983, 0.8355, 0.0151], ["N", 0.5008, 0.34, 0.0141], ["N", 0.6661, 0.6695, 0.0142], ["N", 0.8297, 0.006, 0.0146], ["N", 0.6607, 0.1698, 0.0143], ["N", 0.8351, 0.5034, 0.0135], ["N", 0.9959, 0.8388, 0.0149], ["N", 0.9979, 0.3347, 0.014], ["Ga", 0.1654, 0.6658, 0.0585], ["Ga", 0.3333, 0.0002, 0.0592], ["Ga", 0.1657, 0.1662, 0.0584], ["Ga", 0.3339, 0.5001, 0.0585], ["Ga", 0.5002, 0.8338, 0.0588], ["Ga", 0.5008, 0.335, 0.0583], ["Ga", 0.6664, 0.6667, 0.0582], ["Ga", 0.8331, 0.0009, 0.0584], ["Ga", 0.6661, 0.1672, 0.0584], ["Ga", 0.8341, 0.5004, 0.058], ["Ga", 0.9992, 0.8342, 0.0587], ["Ga", 0.9996, 0.3335, 0.0581], ["N", 0.0, 0.5, 0.0728], ["N", 0.1667, 0.8333, 0.0728], ["N", 0.0, 0.0, 0.0728], ["N", 0.1667, 0.3333, 0.0728], ["N", 0.3333, 0.6667, 0.0728], ["N", 0.3333, 0.1667, 0.0728], ["N", 0.5, 0.5, 0.0728], ["N", 0.6667, 0.8333, 0.0728], ["N", 0.5, 0.0, 0.0728], ["N", 0.6667, 0.3333, 0.0728], ["N", 0.8333, 0.6667, 0.0728], ["N", 0.8333, 0.1667, 0.0728], ["Ga", 0.0, 0.5, 0.1168], ["Ga", 0.1667, 0.8333, 0.1168], ["Ga", 0.0, 0.0, 0.1168], ["Ga", 0.1667, 0.3333, 0.1168], ["Ga", 0.3333, 0.6667, 0.1168], ["Ga", 0.3333, 0.1667, 0.1168], ["Ga", 0.5, 0.5, 0.1168], ["Ga", 0.6667, 0.8333, 0.1168], ["Ga", 0.5, 0.0, 0.1168], ["Ga", 0.6667, 0.3333, 0.1168], ["Ga", 0.8333, 0.6667, 0.1168], ["Ga", 0.8333, 0.1667, 0.1168], ["N", 0.1667, 0.6667, 0.1312], ["N", 0.3333, 1.0, 0.1312], ["N", 0.1667, 0.1667, 0.1312], ["N", 0.3333, 0.5, 0.1312], ["N", 0.5, 0.8333, 0.1312], ["N", 0.5, 0.3333, 0.1312], ["N", 0.6667, 0.6667, 0.1312], ["N", 0.8333, 1.0, 0.1312], ["N", 0.6667, 0.1667, 0.1312], ["N", 0.8333, 0.5, 0.1312], ["N", 0.0, 0.8333, 0.1312], ["N", 1.0, 0.3333, 0.1312], ["Ga", 0.1667, 0.6667, 0.1752], ["Ga", 0.3333, 1.0, 0.1752], ["Ga", 0.1667, 0.1667, 0.1752], ["Ga", 0.3333, 0.5, 0.1752], ["Ga", 0.5, 0.8333, 0.1752], ["Ga", 0.5, 0.3333, 0.1752], ["Ga", 0.6667, 0.6667, 0.1752], ["Ga", 0.8333, 1.0, 0.1752], ["Ga", 0.6667, 0.1667, 0.1752], ["Ga", 0.8333, 0.5, 0.1752], ["Ga", 0.0, 0.8333, 0.1752], ["Ga", 1.0, 0.3333, 0.1752], ["N", 0.0, 0.5, 0.1896], ["N", 0.1667, 0.8333, 0.1896], ["N", 0.0, 0.0, 0.1896], ["N", 0.1667, 0.3333, 0.1896], ["N", 0.3333, 0.6667, 0.1896], ["N", 0.3333, 0.1667, 0.1896], ["N", 0.5, 0.5, 0.1896], ["N", 0.6667, 0.8333, 0.1896], ["N", 0.5, 0.0, 0.1896], ["N", 0.6667, 0.3333, 0.1896], ["N", 0.8333, 0.6667, 0.1896], ["N", 0.8333, 0.1667, 0.1896], ["Ga", 0.0, 0.5, 0.2336], ["Ga", 0.1667, 0.8333, 0.2336], ["Ga", 0.0, 0.0, 0.2336], ["Ga", 0.1667, 0.3333, 0.2336], ["Ga", 0.3333, 0.6667, 0.2336], ["Ga", 0.3333, 0.1667, 0.2336], ["Ga", 0.5, 0.5, 0.2336], ["Ga", 0.6667, 0.8333, 0.2336], ["Ga", 0.5, 0.0, 0.2336], ["Ga", 0.6667, 0.3333, 0.2336], ["Ga", 0.8333, 0.6667, 0.2336], ["Ga", 0.8333, 0.1667, 0.2336], ["N", 0.1667, 0.6667, 0.248], ["N", 0.3333, 1.0, 0.248], ["N", 0.1667, 0.1667, 0.248], ["N", 0.3333, 0.5, 0.248], ["N", 0.5, 0.8333, 0.248], ["N", 0.5, 0.3333, 0.248], ["N", 0.6667, 0.6667, 0.248], ["N", 0.8333, 1.0, 0.248], ["N", 0.6667, 0.1667, 0.248], ["N", 0.8333, 0.5, 0.248], ["N", 0.0, 0.8333, 0.248], ["N", 1.0, 0.3333, 0.248], ["H", 0.3333, 1.0, 0.2709], ["H", 0.1667, 0.1667, 0.2709], ["H", 0.3333, 0.5, 0.2709], ["H", 0.5, 0.8333, 0.2709], ["H", 0.6667, 0.6667, 0.2709], ["H", 0.6667, 0.1667, 0.2709], ["H", 0.8333, 0.5, 0.2709], ["H", 0.0, 0.8333, 0.2709], ["H", 1.0, 0.3333, 0.2709], ["O", 0.6681, 0.7999, 0.7792], ["Sc", 0.3472, 0.8389, 0.6994], ["Sc", 0.1845, 0.0014, 0.6983], ["Sc", 0.0745, 0.8453, 0.8142], ["N", 0.8517, 0.0861, 0.7866], ["O", 0.8115, 0.3169, 0.7856], ["O", 0.463, 0.3005, 0.9083], ["O", 0.5631, 0.6504, 0.8413], ["O", 0.6734, 0.1492, 0.725], ["O", 0.1508, 0.8457, 0.9608], ["Sc", 0.1792, 0.4979, 0.7029], ["Sc", 0.2977, 0.8435, 0.9342], ["Zr", 0.2047, 0.6813, 0.8689], ["O", 0.3834, 0.7116, 0.7833], ["N", 0.1802, 0.6713, 0.725], ["O", 0.6752, 0.3514, 0.9567], ["O", 0.5582, 0.0512, 0.7814], ["O", 0.9984, 0.8295, 0.7228], ["O", 0.5117, 0.4934, 0.6714], ["Sc", 0.7999, 0.9063, 0.8127], ["O", 0.8299, 0.7653, 0.9053], ["O", 0.0009, 0.6845, 0.7792], ["O", 0.644, 0.9057, 0.9045], ["O", 0.2625, 0.4173, 0.9056], ["O", 0.8471, 0.6818, 0.9585], ["Sc", 0.3977, 0.0334, 0.8149], ["O", 0.499, 0.3223, 0.7256], ["O", 0.2506, 0.8741, 0.792], ["N", 0.2817, 0.5753, 0.849], ["N", 0.1528, 0.2416, 0.7829], ["N", 0.6769, 0.8331, 0.6713], ["Sc", 0.4535, 0.7451, 0.8265], ["Zr", 0.5168, 0.1745, 0.9356], ["O", 0.8618, 0.8023, 0.8448], ["O", 0.5598, 0.6198, 0.9006], ["Zr", 0.1934, 0.6903, 0.7712], ["O", 0.1849, 0.2798, 0.8552], ["N", 0.7703, 0.4842, 0.9006], ["Sc", 0.6881, 0.9835, 0.7572], ["O", 0.0045, 0.4973, 0.6752], ["O", 0.3283, 0.7126, 0.9076], ["N", 0.2246, 0.029, 0.8357], ["O", 0.1773, 0.1678, 0.7225], ["Zr", 0.0463, 0.3291, 0.8704], ["O", 0.8029, 0.1766, 0.9583], ["Zr", 0.6667, 0.4895, 0.7031], ["Sc", 0.8893, 0.5031, 0.8049], ["Sc", 0.3884, 0.4804, 0.8675], ["O", 0.1824, 0.3414, 0.9592], ["O", 0.3214, 0.1596, 0.671], ["Sc", 0.5099, 0.6682, 0.6941], ["O", 0.0825, 0.5057, 0.7903], ["O", 0.9252, 0.2104, 0.9049], ["O", 0.8367, 0.502, 0.7228], ["O", 0.9567, 0.8947, 0.786], ["O", 0.4541, 0.4865, 0.7846], ["O", 0.7371, 0.5434, 0.7845], ["Sc", 0.6674, 0.9998, 0.6924], ["O", 0.006, 0.4805, 0.956], ["Sc", 0.9968, 0.3125, 0.7765], ["N", 0.6777, 0.6653, 0.7236], ["Sc", 0.7394, 0.1556, 0.8156], ["Sc", 0.5988, 0.5144, 0.8166], ["N", 0.8461, 0.0046, 0.7239], ["Zr", 0.614, 0.3342, 0.8693], ["Zr", 0.3303, 0.3301, 0.6929], ["N", 0.1712, 0.3381, 0.6731], ["O", 0.3378, 0.6635, 0.6735], ["O", 0.01, 0.0037, 0.673], ["O", 0.1487, 0.0736, 0.9118], ["N", 0.4649, 0.3576, 0.8453], ["Sc", 0.8314, 0.3276, 0.7022], ["Sc", 0.5669, 0.0016, 0.8747], ["O", 0.395, 0.0087, 0.904], ["Zr", 0.8318, 0.8387, 0.6983], ["Sc", 0.0025, 0.171, 0.6971], ["Sc", 0.2318, 0.0011, 0.881], ["O", 0.8372, 0.6608, 0.6734], ["O", 0.5234, 0.8327, 0.7227], ["Sc", 0.8138, 0.0337, 0.9349], ["O", 0.0413, 0.6708, 0.8403], ["N", 0.1739, 0.832, 0.6748], ["Sc", 0.3323, 0.3225, 0.7593], ["O", 0.7549, 0.489, 0.8411], ["O", 0.9652, 0.9978, 0.9571], ["Zr", 0.0086, 0.8582, 0.9327], ["N", 0.6673, 0.9386, 0.842], ["O", 0.5004, 0.9791, 0.6709], ["N", 0.3536, 0.4901, 0.724], ["O", 0.355, 0.1855, 0.9604], ["Sc", 0.5085, 0.7218, 0.9327], ["O", 0.9098, 0.2974, 0.8394], ["O", 0.3288, 0.6766, 0.9602], ["Sc", 0.845, 0.7079, 0.7608], ["Sc", 0.8506, 0.3532, 0.9253], ["Zr", 0.0213, 0.6719, 0.7002], ["Sc", 0.4939, 0.6466, 0.7587], ["Sc", 0.0101, 0.064, 0.7613], ["O", 0.3799, 0.8677, 0.8492], ["Sc", 0.1815, 0.5076, 0.9341], ["O", 0.4669, 0.9946, 0.9594], ["O", 0.6915, 0.3495, 0.6738], ["O", 0.3463, 0.0016, 0.7247], ["Zr", 0.2718, 0.2646, 0.9298], ["Zr", 0.5032, 0.1486, 0.7479], ["O", 0.8393, 0.1754, 0.6728], ["Sc", 0.2651, 0.2248, 0.8225], ["O", 0.0033, 0.3283, 0.7256], ["O", 0.4011, 0.1895, 0.782], ["N", 0.1064, 0.8035, 0.8982], ["O", 0.0561, 0.4936, 0.8955], ["Sc", 0.8985, 0.6627, 0.872], ["O", 0.5816, 0.1566, 0.8438], ["O", 0.6649, 0.8494, 0.9593], ["Sc", 0.6977, 0.7943, 0.8732], ["O", 0.5116, 0.5299, 0.9567], ["O", 0.659, 0.2011, 0.9025], ["Zr", 0.6861, 0.5641, 0.929]]}, "structure_after_r2scan": {"lattice_angstrom": [[9.567, 5.524, 0.0], [-9.567, 5.524, 0.0], [0.0, 0.0, 44.475]], "sites_fractional": [["Ga", 0.0029, 0.4981, 0.6321], ["Ga", 0.17, 0.832, 0.6324], ["Ga", 0.004, 0.9996, 0.6304], ["Ga", 0.1686, 0.3322, 0.631], ["Ga", 0.3359, 0.6653, 0.631], ["Ga", 0.3339, 0.1618, 0.6295], ["Ga", 0.5047, 0.4979, 0.6285], ["Ga", 0.6692, 0.8319, 0.6298], ["Ga", 0.5002, 0.9959, 0.6299], ["Ga", 0.6709, 0.3316, 0.6322], ["Ga", 0.8362, 0.6642, 0.6309], ["Ga", 0.8367, 0.1673, 0.63], ["N", 0.1684, 0.664, 0.6171], ["N", 0.3346, 0.9968, 0.6159], ["N", 0.1686, 0.1658, 0.6158], ["N", 0.337, 0.4992, 0.6164], ["N", 0.501, 0.8298, 0.6155], ["N", 0.5035, 0.3297, 0.6166], ["N", 0.6707, 0.6644, 0.6158], ["N", 0.8376, 0.0012, 0.6162], ["N", 0.6685, 0.1652, 0.6168], ["N", 0.837, 0.4982, 0.6169], ["N", 0.0024, 0.8318, 0.6169], ["N", 0.0024, 0.3337, 0.6165], ["Ga", 0.1667, 0.6664, 0.5731], ["Ga", 0.3331, 0.9991, 0.5724], ["Ga", 0.1666, 0.1667, 0.5723], ["Ga", 0.3335, 0.5002, 0.5725], ["Ga", 0.4997, 0.8326, 0.5722], ["Ga", 0.5008, 0.3325, 0.5725], ["Ga", 0.6677, 0.6667, 0.5722], ["Ga", 0.8342, 0.0005, 0.5724], ["Ga", 0.6668, 0.1667, 0.5727], ["Ga", 0.8341, 0.4998, 0.573], ["Ga", 0.0005, 0.8332, 0.5729], ["Ga", 0.0005, 0.3339, 0.5726], ["N", 0.0, 0.5, 0.5581], ["N", 0.1667, 0.8333, 0.5581], ["N", 0.0, 0.0, 0.5581], ["N", 0.1667, 0.3333, 0.5581], ["N", 0.3333, 0.6667, 0.5581], ["N", 0.3333, 0.1667, 0.5581], ["N", 0.5, 0.5, 0.5581], ["N", 0.6667, 0.8333, 0.5581], ["N", 0.5, 0.0, 0.5581], ["N", 0.6667, 0.3333, 0.5581], ["N", 0.8333, 0.6667, 0.5581], ["N", 0.8333, 0.1667, 0.5581], ["Ga", 0.0, 0.5, 0.5141], ["Ga", 0.1667, 0.8333, 0.5141], ["Ga", 0.0, 0.0, 0.5141], ["Ga", 0.1667, 0.3333, 0.5141], ["Ga", 0.3333, 0.6667, 0.5141], ["Ga", 0.3333, 0.1667, 0.5141], ["Ga", 0.5, 0.5, 0.5141], ["Ga", 0.6667, 0.8333, 0.5141], ["Ga", 0.5, 0.0, 0.5141], ["Ga", 0.6667, 0.3333, 0.5141], ["Ga", 0.8333, 0.6667, 0.5141], ["Ga", 0.8333, 0.1667, 0.5141], ["N", 0.1667, 0.6667, 0.4997], ["N", 0.3333, 1.0, 0.4997], ["N", 0.1667, 0.1667, 0.4997], ["N", 0.3333, 0.5, 0.4997], ["N", 0.5, 0.8333, 0.4997], ["N", 0.5, 0.3333, 0.4997], ["N", 0.6667, 0.6667, 0.4997], ["N", 0.8333, 1.0, 0.4997], ["N", 0.6667, 0.1667, 0.4997], ["N", 0.8333, 0.5, 0.4997], ["N", 0.0, 0.8333, 0.4997], ["N", 1.0, 0.3333, 0.4997], ["Ga", 0.1667, 0.6667, 0.4557], ["Ga", 0.3333, 1.0, 0.4557], ["Ga", 0.1667, 0.1667, 0.4557], ["Ga", 0.3333, 0.5, 0.4557], ["Ga", 0.5, 0.8333, 0.4557], ["Ga", 0.5, 0.3333, 0.4557], ["Ga", 0.6667, 0.6667, 0.4557], ["Ga", 0.8333, 1.0, 0.4557], ["Ga", 0.6667, 0.1667, 0.4557], ["Ga", 0.8333, 0.5, 0.4557], ["Ga", 0.0, 0.8333, 0.4557], ["Ga", 1.0, 0.3333, 0.4557], ["N", 0.0, 0.5, 0.4413], ["N", 0.1667, 0.8333, 0.4413], ["N", 0.0, 0.0, 0.4413], ["N", 0.1667, 0.3333, 0.4413], ["N", 0.3333, 0.6667, 0.4413], ["N", 0.3333, 0.1667, 0.4413], ["N", 0.5, 0.5, 0.4413], ["N", 0.6667, 0.8333, 0.4413], ["N", 0.5, 0.0, 0.4413], ["N", 0.6667, 0.3333, 0.4413], ["N", 0.8333, 0.6667, 0.4413], ["N", 0.8333, 0.1667, 0.4413], ["Ga", 0.0, 0.5, 0.3973], ["Ga", 0.1667, 0.8333, 0.3973], ["Ga", 0.0, 0.0, 0.3973], ["Ga", 0.1667, 0.3333, 0.3973], ["Ga", 0.3333, 0.6667, 0.3973], ["Ga", 0.3333, 0.1667, 0.3973], ["Ga", 0.5, 0.5, 0.3973], ["Ga", 0.6667, 0.8333, 0.3973], ["Ga", 0.5, 0.0, 0.3973], ["Ga", 0.6667, 0.3333, 0.3973], ["Ga", 0.8333, 0.6667, 0.3973], ["Ga", 0.8333, 0.1667, 0.3973], ["N", 0.1667, 0.6667, 0.3829], ["N", 0.3333, 1.0, 0.3829], ["N", 0.1667, 0.1667, 0.3829], ["N", 0.3333, 0.5, 0.3829], ["N", 0.5, 0.8333, 0.3829], ["N", 0.5, 0.3333, 0.3829], ["N", 0.6667, 0.6667, 0.3829], ["N", 0.8333, 1.0, 0.3829], ["N", 0.6667, 0.1667, 0.3829], ["N", 0.8333, 0.5, 0.3829], ["N", 0.0, 0.8333, 0.3829], ["N", 1.0, 0.3333, 0.3829], ["H", 0.3333, 1.0, 0.36], ["H", 0.1667, 0.1667, 0.36], ["H", 0.3333, 0.5, 0.36], ["H", 0.5, 0.8333, 0.36], ["H", 0.6667, 0.6667, 0.36], ["H", 0.6667, 0.1667, 0.36], ["H", 0.8333, 0.5, 0.36], ["H", 0.0, 0.8333, 0.36], ["H", 1.0, 0.3333, 0.36], ["Ga", 0.9987, 0.4994, 0.9978], ["Ga", 0.1617, 0.8363, 0.0023], ["Ga", 0.9919, 0.0026, 0.9992], ["Ga", 0.165, 0.3341, 0.0008], ["Ga", 0.3309, 0.6686, 0.0018], ["Ga", 0.3329, 0.169, 0.0019], ["Ga", 0.499, 0.5058, 0.9985], ["Ga", 0.6654, 0.8367, 0.0005], ["Ga", 0.4948, 0.9993, 0.0008], ["Ga", 0.6662, 0.3395, 0.9994], ["Ga", 0.8329, 0.6699, 0.0004], ["Ga", 0.827, 0.1716, 0.9995], ["N", 0.1617, 0.6672, 0.0143], ["N", 0.3301, 0.0013, 0.0156], ["N", 0.1628, 0.1655, 0.014], ["N", 0.3322, 0.5016, 0.0147], ["N", 0.4979, 0.8355, 0.0151], ["N", 0.5002, 0.3397, 0.0142], ["N", 0.6664, 0.6699, 0.0144], ["N", 0.8296, 0.006, 0.0145], ["N", 0.6603, 0.1698, 0.0143], ["N", 0.8347, 0.5027, 0.0136], ["N", 0.9955, 0.8382, 0.0148], ["N", 0.9976, 0.3341, 0.0141], ["Ga", 0.1653, 0.6659, 0.0582], ["Ga", 0.3333, 0.0002, 0.0589], ["Ga", 0.1656, 0.1661, 0.0582], ["Ga", 0.3338, 0.5, 0.0584], ["Ga", 0.5001, 0.8339, 0.0586], ["Ga", 0.5009, 0.3351, 0.0581], ["Ga", 0.6665, 0.6668, 0.0581], ["Ga", 0.8331, 0.0011, 0.0581], ["Ga", 0.6659, 0.1672, 0.0581], ["Ga", 0.834, 0.5003, 0.0578], ["Ga", 0.9989, 0.8342, 0.0585], ["Ga", 0.9995, 0.3335, 0.0579], ["N", 0.0, 0.5, 0.0728], ["N", 0.1667, 0.8333, 0.0728], ["N", 0.0, 0.0, 0.0728], ["N", 0.1667, 0.3333, 0.0728], ["N", 0.3333, 0.6667, 0.0728], ["N", 0.3333, 0.1667, 0.0728], ["N", 0.5, 0.5, 0.0728], ["N", 0.6667, 0.8333, 0.0728], ["N", 0.5, 0.0, 0.0728], ["N", 0.6667, 0.3333, 0.0728], ["N", 0.8333, 0.6667, 0.0728], ["N", 0.8333, 0.1667, 0.0728], ["Ga", 0.0, 0.5, 0.1168], ["Ga", 0.1667, 0.8333, 0.1168], ["Ga", 0.0, 0.0, 0.1168], ["Ga", 0.1667, 0.3333, 0.1168], ["Ga", 0.3333, 0.6667, 0.1168], ["Ga", 0.3333, 0.1667, 0.1168], ["Ga", 0.5, 0.5, 0.1168], ["Ga", 0.6667, 0.8333, 0.1168], ["Ga", 0.5, 0.0, 0.1168], ["Ga", 0.6667, 0.3333, 0.1168], ["Ga", 0.8333, 0.6667, 0.1168], ["Ga", 0.8333, 0.1667, 0.1168], ["N", 0.1667, 0.6667, 0.1312], ["N", 0.3333, 1.0, 0.1312], ["N", 0.1667, 0.1667, 0.1312], ["N", 0.3333, 0.5, 0.1312], ["N", 0.5, 0.8333, 0.1312], ["N", 0.5, 0.3333, 0.1312], ["N", 0.6667, 0.6667, 0.1312], ["N", 0.8333, 1.0, 0.1312], ["N", 0.6667, 0.1667, 0.1312], ["N", 0.8333, 0.5, 0.1312], ["N", 0.0, 0.8333, 0.1312], ["N", 1.0, 0.3333, 0.1312], ["Ga", 0.1667, 0.6667, 0.1752], ["Ga", 0.3333, 1.0, 0.1752], ["Ga", 0.1667, 0.1667, 0.1752], ["Ga", 0.3333, 0.5, 0.1752], ["Ga", 0.5, 0.8333, 0.1752], ["Ga", 0.5, 0.3333, 0.1752], ["Ga", 0.6667, 0.6667, 0.1752], ["Ga", 0.8333, 1.0, 0.1752], ["Ga", 0.6667, 0.1667, 0.1752], ["Ga", 0.8333, 0.5, 0.1752], ["Ga", 0.0, 0.8333, 0.1752], ["Ga", 1.0, 0.3333, 0.1752], ["N", 0.0, 0.5, 0.1896], ["N", 0.1667, 0.8333, 0.1896], ["N", 0.0, 0.0, 0.1896], ["N", 0.1667, 0.3333, 0.1896], ["N", 0.3333, 0.6667, 0.1896], ["N", 0.3333, 0.1667, 0.1896], ["N", 0.5, 0.5, 0.1896], ["N", 0.6667, 0.8333, 0.1896], ["N", 0.5, 0.0, 0.1896], ["N", 0.6667, 0.3333, 0.1896], ["N", 0.8333, 0.6667, 0.1896], ["N", 0.8333, 0.1667, 0.1896], ["Ga", 0.0, 0.5, 0.2336], ["Ga", 0.1667, 0.8333, 0.2336], ["Ga", 0.0, 0.0, 0.2336], ["Ga", 0.1667, 0.3333, 0.2336], ["Ga", 0.3333, 0.6667, 0.2336], ["Ga", 0.3333, 0.1667, 0.2336], ["Ga", 0.5, 0.5, 0.2336], ["Ga", 0.6667, 0.8333, 0.2336], ["Ga", 0.5, 0.0, 0.2336], ["Ga", 0.6667, 0.3333, 0.2336], ["Ga", 0.8333, 0.6667, 0.2336], ["Ga", 0.8333, 0.1667, 0.2336], ["N", 0.1667, 0.6667, 0.248], ["N", 0.3333, 1.0, 0.248], ["N", 0.1667, 0.1667, 0.248], ["N", 0.3333, 0.5, 0.248], ["N", 0.5, 0.8333, 0.248], ["N", 0.5, 0.3333, 0.248], ["N", 0.6667, 0.6667, 0.248], ["N", 0.8333, 1.0, 0.248], ["N", 0.6667, 0.1667, 0.248], ["N", 0.8333, 0.5, 0.248], ["N", 0.0, 0.8333, 0.248], ["N", 1.0, 0.3333, 0.248], ["H", 0.3333, 1.0, 0.2709], ["H", 0.1667, 0.1667, 0.2709], ["H", 0.3333, 0.5, 0.2709], ["H", 0.5, 0.8333, 0.2709], ["H", 0.6667, 0.6667, 0.2709], ["H", 0.6667, 0.1667, 0.2709], ["H", 0.8333, 0.5, 0.2709], ["H", 0.0, 0.8333, 0.2709], ["H", 1.0, 0.3333, 0.2709], ["O", 0.6669, 0.7948, 0.7795], ["Sc", 0.3489, 0.8362, 0.6993], ["Sc", 0.1859, 0.9979, 0.6988], ["Sc", 0.0762, 0.8412, 0.8138], ["N", 0.852, 0.0811, 0.7867], ["O", 0.8124, 0.3122, 0.7857], ["O", 0.4617, 0.3002, 0.9087], ["O", 0.5603, 0.6456, 0.8417], ["O", 0.6757, 0.1463, 0.725], ["O", 0.1484, 0.8435, 0.9609], ["Sc", 0.1802, 0.4943, 0.7033], ["Sc", 0.2944, 0.843, 0.9335], ["Zr", 0.2044, 0.6777, 0.8688], ["O", 0.3833, 0.706, 0.7833], ["N", 0.181, 0.6679, 0.7247], ["O", 0.6707, 0.3514, 0.9568], ["O", 0.5594, 0.0469, 0.7815], ["O", 1.0, 0.8266, 0.7226], ["O", 0.5117, 0.49, 0.6715], ["Sc", 0.7993, 0.9004, 0.8129], ["O", 0.8281, 0.7586, 0.9054], ["O", 0.0029, 0.6807, 0.7788], ["O", 0.6435, 0.9019, 0.9044], ["O", 0.2624, 0.4163, 0.9061], ["O", 0.8439, 0.6778, 0.9587], ["Sc", 0.3991, 0.0303, 0.8148], ["O", 0.5006, 0.3175, 0.7253], ["O", 0.2526, 0.8685, 0.7924], ["N", 0.2793, 0.569, 0.8492], ["N", 0.1524, 0.2364, 0.7831], ["N", 0.6778, 0.8302, 0.6715], ["Sc", 0.4525, 0.7403, 0.8264], ["Zr", 0.5152, 0.1732, 0.9352], ["O", 0.8577, 0.7947, 0.8452], ["O", 0.5582, 0.6154, 0.9008], ["Zr", 0.1944, 0.6858, 0.7712], ["O", 0.1864, 0.2749, 0.8562], ["N", 0.7694, 0.4795, 0.9007], ["Sc", 0.6866, 0.9773, 0.7576], ["O", 0.0057, 0.4946, 0.6751], ["O", 0.3278, 0.7116, 0.9077], ["N", 0.2245, 0.025, 0.8355], ["O", 0.1776, 0.1643, 0.7227], ["Zr", 0.0491, 0.3288, 0.8704], ["O", 0.8, 0.1744, 0.9584], ["Zr", 0.6672, 0.4855, 0.703], ["Sc", 0.8905, 0.4993, 0.8048], ["Sc", 0.3901, 0.4783, 0.868], ["O", 0.1819, 0.3392, 0.9595], ["O", 0.3209, 0.156, 0.671], ["Sc", 0.5108, 0.6655, 0.6945], ["O", 0.0825, 0.5011, 0.7903], ["O", 0.9266, 0.2108, 0.9052], ["O", 0.8378, 0.499, 0.7227], ["O", 0.9559, 0.8889, 0.7861], ["O", 0.4547, 0.48, 0.7849], ["O", 0.7402, 0.5411, 0.7848], ["Sc", 0.668, 0.9975, 0.6928], ["O", 0.0049, 0.4776, 0.9563], ["Sc", 0.9966, 0.3086, 0.776], ["N", 0.6793, 0.6615, 0.7236], ["Sc", 0.7406, 0.151, 0.8158], ["Sc", 0.6009, 0.513, 0.8169], ["N", 0.847, 0.0011, 0.724], ["Zr", 0.615, 0.3292, 0.8689], ["Zr", 0.3312, 0.3264, 0.6935], ["N", 0.1724, 0.3343, 0.6733], ["O", 0.3398, 0.6608, 0.6735], ["O", 0.0099, 0.0005, 0.6729], ["O", 0.1451, 0.0687, 0.9123], ["N", 0.4664, 0.3546, 0.8453], ["Sc", 0.8322, 0.3239, 0.7025], ["Sc", 0.566, 0.9965, 0.8747], ["O", 0.3934, 0.009, 0.9039], ["Zr", 0.8326, 0.8354, 0.6984], ["Sc", 0.003, 0.167, 0.6975], ["Sc", 0.2284, 0.9988, 0.8811], ["O", 0.8382, 0.6582, 0.6732], ["O", 0.5236, 0.83, 0.7225], ["Sc", 0.8118, 0.0326, 0.9347], ["O", 0.0421, 0.6681, 0.8404], ["N", 0.1745, 0.8287, 0.6747], ["Sc", 0.3319, 0.3152, 0.7597], ["O", 0.7559, 0.4829, 0.8412], ["O", 0.9614, 0.9944, 0.9573], ["Zr", 0.0052, 0.8537, 0.9327], ["N", 0.6676, 0.9347, 0.8422], ["O", 0.5023, 0.9768, 0.6708], ["N", 0.3545, 0.4869, 0.724], ["O", 0.3523, 0.1832, 0.9605], ["Sc", 0.5076, 0.7197, 0.9326], ["O", 0.9102, 0.2938, 0.8398], ["O", 0.3279, 0.6738, 0.9603], ["Sc", 0.8459, 0.7035, 0.7607], ["Sc", 0.8527, 0.3515, 0.9244], ["Zr", 0.0217, 0.6681, 0.7003], ["Sc", 0.4935, 0.6396, 0.7591], ["Sc", 0.0087, 0.0583, 0.7616], ["O", 0.3807, 0.8619, 0.8494], ["Sc", 0.1808, 0.5059, 0.9343], ["O", 0.4642, 0.9941, 0.9594], ["O", 0.6932, 0.3466, 0.6736], ["O", 0.3478, 0.9978, 0.7247], ["Zr", 0.2689, 0.2612, 0.9297], ["Zr", 0.5049, 0.1446, 0.748], ["O", 0.8403, 0.1721, 0.6728], ["Sc", 0.2659, 0.2224, 0.823], ["O", 0.0035, 0.3248, 0.7257], ["O", 0.402, 0.1843, 0.7819], ["N", 0.1067, 0.8012, 0.8986], ["O", 0.0554, 0.4917, 0.8959], ["Sc", 0.8972, 0.6575, 0.872], ["O", 0.5815, 0.1506, 0.8437], ["O", 0.6619, 0.8502, 0.9596], ["Sc", 0.6968, 0.7892, 0.8734], ["O", 0.512, 0.5314, 0.9572], ["O", 0.6587, 0.1972, 0.9028], ["Zr", 0.6829, 0.5578, 0.929]]}, "definitions": "The barrier for holes is the channel's valence edge less the insulator's, and that for electrons is the insulator's conduction edge less the channel's. By our own rule, the glass's valence edge passes over one filled level for every 20 anions, which in oxides usually puts it 0.2 to 0.7 eV under the highest, and with nitrogen can put it further. Its conduction edge passes over up to as many empty levels that are spread over fewer than ten atoms.", "run_times": ["r²SCAN and HSE06 on the channel's crystal (4 atoms): 11 s on 16 vCPUs (Intel Xeon).", "melt, quench and vibrations of the glass with PET-MAD, 6 runs (100 atoms): 1,825 to 1,915 s each on 4 vCPUs (AMD EPYC).", "r²SCAN relaxation of the glass in the DFT code, 6 runs (100 atoms): 185 to 1,062 s each on 16 vCPUs (AMD EPYC, Intel Xeon).", "levels of the glass in the DFT code, once with HSE06 and twice with dielectric-dependent PBE0, 6 runs (100 atoms): 205 to 370 s each on 16 vCPUs (AMD EPYC, Intel Xeon).", "melt and quench of the insulator on the channel with PET-MAD, 10 runs (286 atoms): 1,325 to 2,930 s each on 16 vCPUs (AMD EPYC).", "r²SCAN relaxation of the stack in the DFT code, 10 runs (376 atoms): 359 to 1,018 s each on 16 vCPUs (AMD EPYC, Intel Xeon)."]}